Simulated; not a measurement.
{"formula": "NiPt8Au2", "space_group": "C2/m", "property": "plasma frequency and Fermi velocity", "method": {"name": "r²SCAN", "program": "The DFT code and BoltzTraP2 26.3.1", "known_error": "In our tests on 28 metals, its plasma frequencies missed the measured ones by 13% in the median and were mostly too high, most of all in the magnets Fe and FeSn, at 1.7 and 2.6 times the measured."}, "notes": ["BoltzTraP2 interpolated the bands from 7352 irreducible k-points. The sums over the Fermi surface are at 300 K, without spin–orbit coupling. The plasma frequency is Drude's, unscreened. All electrons are taken to have one mean free path λ, which isn't calculated. Correlations that make electrons heavier are left out.", "These are the figures of the magnetic order that is given, and can change much with that order.", "The remaining notes are on the crystal's structure and ground state.", "r²SCAN can give a metal moments that are too large, or that the real one lacks, and can choose the wrong order."], "values": {"plasma_frequency_eV": 3.58, "rms_fermi_velocity_1e5_m_per_s": 2.82, "resistivity_times_mean_free_path_1e-16_ohm_m2": 13.0, "lowest_plasma_frequency_eV": 3.11, "highest_plasma_frequency_eV": 3.89, "resistivity_times_mean_free_path_along_best_axis_1e-16_ohm_m2": 10.9, "resistivity_times_mean_free_path_along_worst_axis_1e-16_ohm_m2": 16.9, "spin_polarisation_of_current_percent": 21}, "structure": {"cell": {"a": 14.354, "b": 3.905, "c": 6.262, "beta": 105.35}, "sites": [["Ni", "2a", 0, 0, 0], ["Pt", "4i", 0.0858, 0, 0.4332], ["Pt", "4i", 0.1787, 0, 0.9114], ["Pt", "4i", 0.3722, 0, 0.8334], ["Pt", "4i", 0.4543, 0, 0.2752], ["Au", "4i", 0.2743, 0, 0.3644]], "relaxed_in": "r²SCAN", "starting_structure": "a calculated one from the Alexandria database"}, "ground_state": {"method": "r²SCAN", "program": "dft", "energy_above_hull_meV_per_atom": 40, "magnetic_order": "ferromagnetic"}, "notes_on_the_results": {"notes": ["The plasma frequency is 3.89 eV at 27° from [101], 3.68 along b and 3.11 at 17° from [10−1], with a root mean square of 3.58.", "The resistivity times λ is 10.9 × 10⁻¹⁶ Ω m² along b, 12.6 at 32° from [101] and 16.9 at 12° from [10−1], with a harmonic mean of 13.0.", "The mean plasma frequency is 2.78 eV for the majority spin and 2.25 eV for the minority spin, which add in squares. In these sums the two spins have 0.43 and 0.51 states per eV and atom, with root-mean-square velocities of 3.24 and 2.41 × 10⁵ m/s. With one relaxation time, the current's spin polarisation is 21%, in favour of the majority spin."]}, "run_times": {"this_property": ["r²SCAN single point with band energies, 33 runs (11 atoms, 640 k-points, spin-polarised): from 41 s (bands at 432 k-points) to 92 s (bands at 320 k-points) on 16 vCPUs, summing to 31 min.", "BoltzTraP2, band interpolation and Boltzmann transport, 4 runs (11 atoms): from 8 s (18 bands, 128 irreducible k-points) to 56 s (19 bands, 2,740 irreducible k-points) on 4 vCPUs (AMD EPYC), summing to 91 s.", "BoltzTraP2, band interpolation and Boltzmann transport (11 atoms, 19 bands, 7,352 irreducible k-points): 4.6 min on 32 vCPUs (AMD EPYC).", "Together these used 11 vCPU-hours."]}}